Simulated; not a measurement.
{"material": "In₀.₁₈₇₅Ga₀.₈₁₂₅N/Al₀.₅Ga₀.₅N on GaN(10−10)", "family": "junctions of wurtzite nitrides and oxides", "design": {"substrate": "GaN", "face": "10-10", "first": "In0.1875Ga0.8125N", "second": "Al0.5Ga0.5N"}, "junction": "In₀.₁₈₇₅Ga₀.₈₁₂₅N/Al₀.₅Ga₀.₅N on GaN(10−10)", "substrate": "GaN", "face": "10-10", "method": "VASP 6.6.1, with our DFT code for larger cells. Each layer is strained to the substrate's lattice and relaxed in r²SCAN+rVV10. Its band edges are HSE06's, plus the shift that spin–orbit coupling gives the valence edge in r²SCAN. A superlattice of the two, relaxed in r²SCAN, lines them up. An alloy's conduction edge is the centre of its lowest unfolded valley. For the first layer, our DFT code then relaxed the small cell and several random ones of 256 atoms in r²SCAN+rVV10, under the same strain, and calculated their levels in HSE06. The random cells' mean edges take the place of the small cell's. They are lined up with that cell by the mean potential at their atoms. The two programs' energies are matched at the small cell's highest filled and lowest empty levels, and our DFT code's unfolded weights are scaled to match VASP's in the small cell. The superlattice, the spin–orbit shift and the structures that are shown are the small cell's.", "check_against_measurements": {"summary": "Against ten measured wurtzite junctions, all with GaN or ZnO as one side, changes in the barrier for holes were worse than predicting none. That comes from ScAlN on GaN, which missed a second-hand value (Jin et al., 2020, as quoted by Lonergan et al., 2026) by 0.79 eV. Our DFT code gives the same barrier within 0.01, and the cause is unchecked. Scandium was left out of these rules after that was seen. The other nine missed by 0.07 on average, where their measured barriers average only 0.11 and none is over 0.25, so they miss the bar too. Of four barriers for electrons, two came out at about half the measured value, and one at over twice it. Larger barriers are unchecked, and the gaps weren't scored.", "properties": {"barrier for electrons": {"bar": "missed, with only four measured junctions against the six needed, which were 0.18 eV off on barriers that average 0.33", "least_change_taken_as_resolved": "0.35 eV"}, "barrier for holes": {"bar": "missed, with an error in a change of 0.25 eV, or 0.09 without one junction with scandium, where predicting no change has 0.17 and the bar is half of that", "least_change_taken_as_resolved": "0.35 eV"}}, "failed": {"barrier for holes, counting one junction with scandium, which was then left out of the family": "an error in a change of 0.25 eV, against a bar of 0.09 and 0.17 for predicting no change"}}, "limits": "The atoms are at rest and the interfaces abrupt. Each layer is taken as coherent and uniform, whether or not it could be grown so. This method's gaps are mostly too small, by up to about 0.3 eV in cubic III–V compounds, 0.5 in cubic II–VI ones and 0.9 in ZnO, so it can close a narrow gap that is really open. In the first layer, the small cell lines indium up in a chain, which tends to lift and split its top valence levels. That is why the edges are from larger cells. The splitting and the structures that are shown, the superlattice's too, have the chain, and aren't the random alloy's. The random cells' standard errors are only from the scatter between them, and their edges aren't known to have converged with their size. The alloy of the second layer has only its small cell. An alloy's small cell can split its top valence bands without any strain, which lifts its valence edge. The small cell also mixes the valleys, so the conduction edge can lie 0.3 eV or more above the cell's lowest level, and is then uncertain by about 0.1. The check against measurements was made without the larger cells, so it doesn't test that step.", "definition": "A barrier is the step in energy that a carrier meets in passing from the first layer into the second, as the mean of the superlattice's two interfaces. For electrons it is the second layer's conduction edge less the first's, and for holes the first layer's valence edge less the second's.", "barriers_eV": {"HSE06": {"electrons": 0.958, "holes": 0.439}, "HSE06 with spin–orbit coupling": {"electrons": 0.958, "holes": 0.436}}, "alignment_as_calculated": "of type I, with both carriers in the first layer", "first_layer": {"material": "In0.1875Ga0.8125N", "cell": "one special quasirandom structure of 32 atoms, and 6 random cells of 256 for its edges", "unstrained_a_by_Vegards_law_A": 3.25, "mean_strain_in_plane_percent": -1.99, "strain_along_growth_axis_percent": 1.54, "mean_tensile_stress_in_plane_GPa": -7.5, "mean_bond_lengths_A": {"Ga–N": 1.946, "In–N": 2.093}, "band_gap_eV": {"HSE06": 2.581, "HSE06 with spin–orbit coupling": 2.585}, "standard_errors_of_the_random_cells_mean_eV": {"valence_edge": 0.005, "conduction_edge": 0.003, "gap": 0.007}, "small_cells_HSE06_valleys_above_its_own_conduction_edge_eV": {"Γ": [0.0], "U": [2.44, 2.61, 2.44], "M": [3.14, 3.75, 3.14], "K": [3.59]}, "small_cells_r2SCAN_splitting_of_top_two_valence_bands_by_strain_and_its_low_symmetry_eV": 0.2, "small_cells_own_highest_level_above_the_valence_edge_eV": 0.087, "structure_before_relaxing": {"cell_A": [[10.362, 0.0, 0.0], [0.0, 6.364, 0.0], [0.0, -3.182, 5.698]], "symbols": ["In", "N", "Ga", "N", "Ga", "N", "Ga", "N", "In", "N", "Ga", "N", "Ga", "N", "In", "N", "Ga", "N", "Ga", "N", "Ga", "N", "Ga", "N", "Ga", "N", "Ga", "N", "Ga", "N", "Ga", "N"], "positions_A": [[1.295, 0.0, 1.899], [3.238, 0.0, 1.899], [3.886, 1.591, 0.95], [0.648, 1.591, 0.95], [1.295, -1.591, 4.748], [3.238, -1.591, 4.748], [3.886, 0.0, 3.798], [0.648, 0.0, 3.798], [1.295, 3.182, 1.899], [3.238, 3.182, 1.899], [3.886, 4.773, 0.95], [0.648, 4.773, 0.95], [1.295, 1.591, 4.748], [3.238, 1.591, 4.748], [3.886, 3.182, 3.798], [0.648, 3.182, 3.798], [6.476, 0.0, 1.899], [8.419, 0.0, 1.899], [9.067, 1.591, 0.95], [5.829, 1.591, 0.95], [6.476, -1.591, 4.748], [8.419, -1.591, 4.748], [9.067, 0.0, 3.798], [5.829, 0.0, 3.798], [6.476, 3.182, 1.899], [8.419, 3.182, 1.899], [9.067, 4.773, 0.95], [5.829, 4.773, 0.95], [6.476, 1.591, 4.748], [8.419, 1.591, 4.748], [9.067, 3.182, 3.798], [5.829, 3.182, 3.798]]}, "structure_after_relaxing": {"cell_A": [[10.362, 0.0, 0.0], [0.0, 6.364, 0.0], [0.0, -3.182, 5.716]], "symbols": ["In", "N", "Ga", "N", "Ga", "N", "Ga", "N", "In", "N", "Ga", "N", "Ga", "N", "In", "N", "Ga", "N", "Ga", "N", "Ga", "N", "Ga", "N", "Ga", "N", "Ga", "N", "Ga", "N", "Ga", "N"], "positions_A": [[1.305, -0.0, 1.92], [3.43, -0.001, 1.929], [3.95, 1.596, 0.924], [0.519, 1.573, 0.819], [1.236, -1.576, 4.79], [3.187, -1.497, 4.851], [3.897, 0.0, 3.844], [0.591, 0.0, 3.893], [1.245, 3.182, 1.899], [3.355, 3.181, 1.801], [3.95, 4.766, 0.923], [0.518, 4.791, 0.819], [1.236, 1.576, 4.79], [3.187, 1.497, 4.851], [3.895, 3.182, 3.818], [0.616, 3.182, 3.905], [6.457, 0.0, 1.919], [8.404, 0.0, 1.939], [8.984, 1.582, 0.93], [5.893, 1.591, 0.918], [6.501, -1.58, 4.762], [8.419, -1.583, 4.771], [9.024, 0.001, 3.817], [5.846, -0.0, 3.806], [6.508, 3.181, 1.895], [8.449, 3.182, 1.926], [8.984, 4.782, 0.931], [5.894, 4.772, 0.918], [6.502, 1.58, 4.761], [8.419, 1.585, 4.771], [9.024, 3.183, 3.825], [6.003, 3.182, 3.786]]}}, "second_layer": {"material": "Al0.5Ga0.5N", "cell": "one special quasirandom structure of 32 atoms", "unstrained_a_by_Vegards_law_A": 3.142, "mean_strain_in_plane_percent": 1.67, "strain_along_growth_axis_percent": -1.0, "mean_tensile_stress_in_plane_GPa": 6.6, "mean_bond_lengths_A": {"Al–N": 1.907, "Ga–N": 1.958}, "band_gap_eV": {"HSE06": 3.978, "HSE06 with spin–orbit coupling": 3.979}, "HSE06_valleys_above_conduction_edge_eV": {"Γ": [0.0], "U": [1.57, 1.51, 1.58], "K": [2.07], "M": [2.59, 2.33, 2.63]}, "r2SCAN_splitting_of_top_two_valence_bands_by_strain_and_the_cells_low_symmetry_eV": 0.151, "structure_before_relaxing": {"cell_A": [[10.362, 0.0, 0.0], [0.0, 6.364, 0.0], [0.0, -3.182, 5.388]], "symbols": ["Al", "N", "Al", "N", "Al", "N", "Al", "N", "Al", "N", "Ga", "N", "Ga", "N", "Al", "N", "Ga", "N", "Ga", "N", "Ga", "N", "Ga", "N", "Al", "N", "Ga", "N", "Ga", "N", "Al", "N"], "positions_A": [[1.295, 0.0, 1.796], [3.238, 0.0, 1.796], [3.886, 1.591, 0.898], [0.648, 1.591, 0.898], [1.295, -1.591, 4.49], [3.238, -1.591, 4.49], [3.886, 0.0, 3.592], [0.648, 0.0, 3.592], [1.295, 3.182, 1.796], [3.238, 3.182, 1.796], [3.886, 4.773, 0.898], [0.648, 4.773, 0.898], [1.295, 1.591, 4.49], [3.238, 1.591, 4.49], [3.886, 3.182, 3.592], [0.648, 3.182, 3.592], [6.476, 0.0, 1.796], [8.419, 0.0, 1.796], [9.067, 1.591, 0.898], [5.829, 1.591, 0.898], [6.476, -1.591, 4.49], [8.419, -1.591, 4.49], [9.067, 0.0, 3.592], [5.829, 0.0, 3.592], [6.476, 3.182, 1.796], [8.419, 3.182, 1.796], [9.067, 4.773, 0.898], [5.829, 4.773, 0.898], [6.476, 1.591, 4.49], [8.419, 1.591, 4.49], [9.067, 3.182, 3.592], [5.829, 3.182, 3.592]]}, "structure_after_relaxing": {"cell_A": [[10.362, 0.0, 0.0], [0.0, 6.364, 0.0], [0.0, -3.182, 5.388]], "symbols": ["Al", "N", "Al", "N", "Al", "N", "Al", "N", "Al", "N", "Ga", "N", "Ga", "N", "Al", "N", "Ga", "N", "Ga", "N", "Ga", "N", "Ga", "N", "Al", "N", "Ga", "N", "Ga", "N", "Al", "N"], "positions_A": [[1.313, 0.003, 1.792], [3.227, 0.034, 1.802], [3.855, 1.595, 0.901], [0.716, 1.592, 0.909], [1.31, -1.598, 4.485], [3.239, -1.596, 4.477], [3.856, -0.006, 3.593], [0.702, -0.037, 3.584], [1.303, 3.18, 1.8], [3.213, 3.147, 1.808], [3.878, 4.768, 0.909], [0.698, 4.772, 0.949], [1.306, 1.599, 4.48], [3.277, 1.596, 4.44], [3.87, 3.188, 3.589], [0.634, 3.221, 3.58], [6.456, 0.01, 1.793], [8.42, 0.004, 1.786], [9.09, 1.596, 0.904], [5.778, 1.63, 0.928], [6.456, -1.592, 4.487], [8.434, -1.626, 4.462], [9.091, -0.005, 3.598], [5.766, -0.001, 3.604], [6.46, 3.174, 1.8], [8.384, 3.176, 1.824], [9.076, 4.766, 0.909], [5.849, 4.737, 0.93], [6.466, 1.594, 4.477], [8.45, 1.624, 4.456], [9.074, 3.186, 3.586], [5.783, 3.185, 3.563]]}}, "superlattice_before_relaxing": {"cell_A": [[10.362, 0.0, 0.0], [0.0, 6.364, 0.0], [0.0, 0.0, 22.207]], "symbols": ["In", "N", "Ga", "N", "Ga", "N", "Ga", "N", "In", "N", "Ga", "N", "Ga", "N", "In", "N", "Ga", "N", "Ga", "N", "Ga", "N", "Ga", "N", "Ga", "N", "Ga", "N", "Ga", "N", "Ga", "N", "In", "N", "Ga", "N", "Ga", "N", "Ga", "N", "In", "N", "Ga", "N", "Ga", "N", "In", "N", "Ga", "N", "Ga", "N", "Ga", "N", "Ga", "N", "Ga", "N", "Ga", "N", "Ga", "N", "Ga", "N", "Al", "N", "Al", "N", "Al", "N", "Al", "N", "Al", "N", "Ga", "N", "Ga", "N", "Al", "N", "Ga", "N", "Ga", "N", "Ga", "N", "Ga", "N", "Al", "N", "Ga", "N", "Ga", "N", "Al", "N", "Al", "N", "Al", "N", "Al", "N", "Al", "N", "Al", "N", "Ga", "N", "Ga", "N", "Al", "N", "Ga", "N", "Ga", "N", "Ga", "N", "Ga", "N", "Al", "N", "Ga", "N", "Ga", "N", "Al", "N"], "positions_A": [[1.305, 6.364, 1.92], [3.43, 6.363, 1.929], [3.95, 1.596, 0.924], [0.519, 1.573, 0.819], [1.236, 4.788, 4.79], [3.187, 4.867, 4.851], [3.897, 0.0, 3.844], [0.591, 0.0, 3.893], [1.245, 3.182, 1.899], [3.355, 3.181, 1.801], [3.95, 4.766, 0.923], [0.518, 4.791, 0.819], [1.236, 1.576, 4.79], [3.187, 1.497, 4.851], [3.895, 3.182, 3.818], [0.616, 3.182, 3.905], [6.457, 0.0, 1.919], [8.404, 0.0, 1.939], [8.984, 1.582, 0.93], [5.893, 1.591, 0.918], [6.501, 4.784, 4.762], [8.419, 4.781, 4.771], [9.024, 0.001, 3.817], [5.846, 6.364, 3.806], [6.508, 3.181, 1.895], [8.449, 3.182, 1.926], [8.984, 4.782, 0.931], [5.894, 4.772, 0.918], [6.502, 1.58, 4.761], [8.419, 1.585, 4.771], [9.024, 3.183, 3.825], [6.003, 3.182, 3.786], [1.305, 3.182, 7.635], [3.43, 3.181, 7.645], [3.95, 4.778, 6.639], [0.519, 4.755, 6.534], [1.236, 1.606, 10.505], [3.187, 1.685, 10.566], [3.897, 3.182, 9.559], [0.591, 3.182, 9.608], [1.245, 0.0, 7.614], [3.355, 6.363, 7.517], [3.95, 1.584, 6.639], [0.518, 1.609, 6.534], [1.236, 4.758, 10.505], [3.187, 4.679, 10.566], [3.895, 6.364, 9.533], [0.616, 0.0, 9.621], [6.457, 3.182, 7.635], [8.404, 3.182, 7.654], [8.984, 4.764, 6.646], [5.893, 4.773, 6.634], [6.501, 1.602, 10.477], [8.419, 1.599, 10.487], [9.024, 3.183, 9.533], [5.846, 3.182, 9.521], [6.508, 6.363, 7.611], [8.449, 6.364, 7.642], [8.984, 1.6, 6.646], [5.894, 1.59, 6.634], [6.502, 4.762, 10.477], [8.419, 4.767, 10.487], [9.024, 0.001, 9.541], [6.003, 0.0, 9.502], [1.313, 0.003, 13.223], [3.227, 0.034, 13.233], [3.855, 1.595, 12.332], [0.716, 1.592, 12.34], [1.31, 4.766, 15.916], [3.239, 4.768, 15.909], [3.856, 6.358, 15.024], [0.702, 6.327, 15.015], [1.303, 3.18, 13.231], [3.213, 3.147, 13.24], [3.878, 4.768, 12.34], [0.698, 4.772, 12.38], [1.306, 1.599, 15.911], [3.277, 1.596, 15.871], [3.87, 3.188, 15.02], [0.634, 3.221, 15.011], [6.456, 0.01, 13.224], [8.42, 0.004, 13.217], [9.09, 1.596, 12.335], [5.778, 1.63, 12.359], [6.456, 4.772, 15.918], [8.434, 4.738, 15.893], [9.091, 6.359, 15.029], [5.766, 6.363, 15.035], [6.46, 3.174, 13.231], [8.384, 3.176, 13.256], [9.076, 4.766, 12.34], [5.849, 4.737, 12.362], [6.466, 1.594, 15.908], [8.45, 1.624, 15.887], [9.074, 3.186, 15.018], [5.783, 3.185, 14.994], [1.313, 3.185, 18.611], [3.227, 3.216, 18.621], [3.855, 4.777, 17.72], [0.716, 4.774, 17.727], [1.31, 1.584, 21.304], [3.239, 1.586, 21.296], [3.856, 3.176, 20.412], [0.702, 3.145, 20.403], [1.303, 6.362, 18.619], [3.213, 6.329, 18.627], [3.878, 1.586, 17.728], [0.698, 1.59, 17.768], [1.306, 4.781, 21.299], [3.277, 4.778, 21.259], [3.87, 0.006, 20.408], [0.634, 0.039, 20.399], [6.456, 3.192, 18.612], [8.42, 3.186, 18.605], [9.09, 4.778, 17.723], [5.778, 4.812, 17.747], [6.456, 1.59, 21.305], [8.434, 1.556, 21.281], [9.091, 3.177, 20.417], [5.766, 3.181, 20.423], [6.46, 6.356, 18.619], [8.384, 6.358, 18.643], [9.076, 1.584, 17.728], [5.849, 1.555, 17.749], [6.466, 4.776, 21.296], [8.45, 4.806, 21.275], [9.074, 0.004, 20.405], [5.783, 0.003, 20.382]]}, "superlattice_after_relaxing": {"cell_A": [[10.362, 0.0, 0.0], [0.0, 6.364, 0.0], [0.0, 0.0, 22.207]], "symbols": ["In", "N", "Ga", "N", "Ga", "N", "Ga", "N", "In", "N", "Ga", "N", "Ga", "N", "In", "N", "Ga", "N", "Ga", "N", "Ga", "N", "Ga", "N", "Ga", "N", "Ga", "N", "Ga", "N", "Ga", "N", "In", "N", "Ga", "N", "Ga", "N", "Ga", "N", "In", "N", "Ga", "N", "Ga", "N", "In", "N", "Ga", "N", "Ga", "N", "Ga", "N", "Ga", "N", "Ga", "N", "Ga", "N", "Ga", "N", "Ga", "N", "Al", "N", "Al", "N", "Al", "N", "Al", "N", "Al", "N", "Ga", "N", "Ga", "N", "Al", "N", "Ga", "N", "Ga", "N", "Ga", "N", "Ga", "N", "Al", "N", "Ga", "N", "Ga", "N", "Al", "N", "Al", "N", "Al", "N", "Al", "N", "Al", "N", "Al", "N", "Ga", "N", "Ga", "N", "Al", "N", "Ga", "N", "Ga", "N", "Ga", "N", "Ga", "N", "Al", "N", "Ga", "N", "Ga", "N", "Al", "N"], "positions_A": [[1.306, 6.371, 1.904], [3.43, 6.364, 1.94], [3.95, 1.571, 0.897], [0.562, 1.569, 0.73], [1.266, 4.786, 4.797], [3.215, 4.859, 4.847], [3.916, -0.0, 3.847], [0.62, 0.002, 3.895], [1.249, 3.174, 1.866], [3.36, 3.18, 1.751], [3.962, 4.791, 0.913], [0.54, 4.794, 0.781], [1.266, 1.578, 4.8], [3.214, 1.503, 4.846], [3.906, 3.181, 3.781], [0.649, 3.18, 3.896], [6.479, 0.003, 1.963], [8.434, 0.003, 1.969], [9.015, 1.573, 0.946], [5.897, 1.585, 0.984], [6.522, 4.781, 4.775], [8.444, 4.777, 4.779], [9.053, 0.0, 3.835], [5.865, 6.364, 3.835], [6.528, 3.178, 1.925], [8.48, 3.177, 1.939], [8.999, 4.79, 0.954], [5.907, 4.777, 0.99], [6.522, 1.582, 4.775], [8.444, 1.586, 4.78], [9.054, 3.181, 3.833], [6.017, 3.181, 3.807], [1.321, 3.182, 7.675], [3.443, 3.179, 7.64], [3.966, 4.778, 6.643], [0.553, 4.758, 6.555], [1.271, 1.615, 10.579], [3.217, 1.703, 10.586], [3.921, 3.178, 9.546], [0.602, 3.179, 9.666], [1.265, 0.001, 7.662], [3.374, 6.366, 7.53], [3.966, 1.585, 6.638], [0.552, 1.607, 6.556], [1.255, 4.754, 10.566], [3.193, 4.667, 10.531], [3.917, 6.374, 9.553], [0.633, 0.007, 9.693], [6.479, 3.182, 7.622], [8.43, 3.182, 7.641], [9.015, 4.765, 6.647], [5.911, 4.776, 6.64], [6.502, 1.61, 10.466], [8.44, 1.604, 10.47], [9.039, 3.18, 9.511], [5.87, 3.182, 9.493], [6.529, 6.365, 7.609], [8.476, 6.365, 7.64], [9.015, 1.599, 6.647], [5.911, 1.589, 6.639], [6.514, 4.756, 10.454], [8.451, 4.762, 10.463], [9.039, 0.004, 9.537], [6.028, 0.002, 9.494], [1.295, -0.001, 13.239], [3.215, 0.035, 13.219], [3.85, 1.62, 12.351], [0.667, 1.597, 12.427], [1.29, 4.766, 15.913], [3.222, 4.771, 15.908], [3.839, 6.358, 15.017], [0.68, 6.323, 15.02], [1.284, 3.185, 13.264], [3.194, 3.147, 13.272], [3.857, 4.745, 12.345], [0.673, 4.769, 12.416], [1.286, 1.598, 15.902], [3.262, 1.592, 15.872], [3.854, 3.188, 15.033], [0.609, 3.225, 15.025], [6.432, 0.005, 13.182], [8.394, 0.002, 13.184], [9.062, 1.606, 12.317], [5.771, 1.635, 12.298], [6.435, 4.771, 15.907], [8.41, 4.739, 15.885], [9.065, 6.358, 15.01], [5.749, 6.362, 15.007], [6.441, 3.177, 13.199], [8.357, 3.181, 13.243], [9.061, 4.759, 12.315], [5.83, 4.73, 12.292], [6.448, 1.593, 15.897], [8.429, 1.624, 15.88], [9.05, 3.188, 15.01], [5.764, 3.185, 14.971], [1.294, 3.186, 18.58], [3.212, 3.22, 18.622], [3.84, 4.777, 17.716], [0.692, 4.773, 17.708], [1.275, 1.575, 21.233], [3.209, 1.571, 21.265], [3.835, 3.181, 20.421], [0.685, 3.146, 20.351], [1.282, 6.36, 18.582], [3.194, 6.325, 18.617], [3.862, 1.586, 17.73], [0.679, 1.591, 17.748], [1.283, 4.786, 21.236], [3.268, 4.79, 21.279], [3.85, -0.0, 20.395], [0.61, 0.035, 20.335], [6.432, 3.19, 18.628], [8.397, 3.187, 18.617], [9.064, 4.778, 17.722], [5.761, 4.81, 17.745], [6.457, 1.58, 21.322], [8.408, 1.55, 21.299], [9.075, 3.179, 20.438], [5.743, 3.179, 20.457], [6.439, 6.355, 18.625], [8.36, 6.358, 18.648], [9.054, 1.585, 17.728], [5.832, 1.554, 17.747], [6.455, 4.782, 21.323], [8.414, 4.812, 21.299], [9.056, 0.001, 20.412], [5.759, 0.001, 20.394]]}, "run_times": ["r²SCAN+rVV10 relaxation of the 32-atom cell in our DFT code (32 atoms): 20 s on 16 vCPUs (AMD EPYC).", "HSE06 levels of the 32-atom cell in our DFT code (32 atoms): 41 s on 16 vCPUs (AMD EPYC).", "r²SCAN+rVV10 relaxation of a random cell of 256 atoms in our DFT code, 6 runs (256 atoms): 172 to 393 s each on 32 vCPUs (AMD EPYC, Intel Xeon).", "HSE06 levels of a random cell of 256 atoms in our DFT code, 6 runs (256 atoms): 13 to 18 s each on one H200."]}